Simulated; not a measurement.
{"series": "Splitting the dimer of MCl2I, in the gas", "what_changes": "the central atom, M", "about": "These values are gathered from the members' own records, and the series may have further members that aren't given here. A pair of members is compared in the methods that have both. The methods disagree on it if two put it in opposite orders, each by more than any stated margin, and it's otherwise too close to tell if one is within that margin. Signs are counted likewise. A percentage is null where the mean size is within the margin. Agreement between methods doesn't show that they're right.", "quantities": [{"quantity": "the reaction's enthalpy at 298 K, in kJ/mol", "methods_and_checks": ["Single points, in Gaussian bases, on PBE0-D3(BJ) structures, with shared vibrational and spin–orbit terms. CCSD(T) is in a triple-zeta basis, with MP2's correction to quadruple zeta. A member may never have been made. The check that follows covers only the members that are marked as within it. On 20 measured enthalpies of splitting dimers (halides of Li, Na, K, Al, Ga, In, Sn and Fe, and Al2Me6), ωB97M-V is off by a mean of 5 kJ/mol (3.1%), and passes the marks that were set beforehand."], "members": [{"member": "BCl2I", "note": "The lowest dimer found is a loose pair, with no bonded bridge.", "ωB97M-V": 12.3, "PBE0-D3(BJ)": 12.1, "r²SCAN-D4": 8.2, "ωB97M(2)": 10.4, "CCSD(T)": 11.0}, {"member": "GaCl2I", "note": "It's within the check. The dimer is bridged by 2 Cl.", "ωB97M-V": 90.6, "PBE0-D3(BJ)": 92.4, "r²SCAN-D4": 91.1, "ωB97M(2)": 92.3, "CCSD(T)": 91.1}, {"member": "InCl2I", "note": "It's within the check. The dimer is bridged by 2 Cl.", "ωB97M-V": 123.0, "PBE0-D3(BJ)": 119.5, "r²SCAN-D4": 122.4, "ωB97M(2)": 125.8, "CCSD(T)": 123.7}], "agreement": {"margin": 4.0, "all methods": {"on_each_member's_sign": {"agree": 3, "disagree": 0}, "on_each_pair's_order": {"agree": 3, "disagree": 0}}, "PBE0-D3(BJ) against ωB97M-V": {"on_each_member's_sign": {"agree": 3, "disagree": 0}, "on_each_pair's_order": {"agree": 3, "disagree": 0}, "mean_difference": -0.633, "mean_absolute_difference_as_percent_of_the_mean_size": 2.4, "mean_absolute_difference_in_changes_between_members_as_percent_of_their_mean_size": 4.8}, "r²SCAN-D4 against ωB97M-V": {"on_each_member's_sign": {"agree": 3, "disagree": 0}, "on_each_pair's_order": {"agree": 3, "disagree": 0}, "mean_difference": -1.4, "mean_absolute_difference_as_percent_of_the_mean_size": 2.3, "mean_absolute_difference_in_changes_between_members_as_percent_of_their_mean_size": 4.2}, "ωB97M(2) against ωB97M-V": {"on_each_member's_sign": {"agree": 3, "disagree": 0}, "on_each_pair's_order": {"agree": 3, "disagree": 0}, "mean_difference": 0.867, "mean_absolute_difference_as_percent_of_the_mean_size": 2.8, "mean_absolute_difference_in_changes_between_members_as_percent_of_their_mean_size": 4.2}, "CCSD(T) against ωB97M-V": {"on_each_member's_sign": {"agree": 3, "disagree": 0}, "on_each_pair's_order": {"agree": 3, "disagree": 0}, "mean_difference": -0.0333, "mean_absolute_difference_as_percent_of_the_mean_size": 1.1, "mean_absolute_difference_in_changes_between_members_as_percent_of_their_mean_size": 1.8}}}]}